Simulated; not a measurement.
{"formula": "Tl2SiS3", "space_group": "P-1", "property": "point defect", "of": {"defect": "Al on Si's site"}, "method": {"name": "r²SCAN+rVV10 supercell at one k-point, searched from several starting structures in PBEsol, corrected for its size, and set against HSE06's band edges", "program": "VASP 6.6.1, with our DFT code for the band edges and the permittivity, and pydefect 0.10.1 for the correction", "known_error": "Twenty-four acceptors' levels were 0.26 eV from measured ones on average, and mostly too deep; formation energies were 0.5 eV off for Schottky and Frenkel pairs, nearly all in halides, and a like calculation of neutral oxygen vacancies was 0.8 eV off."}, "notes": ["Charges from +3 to −1 were calculated, in a supercell of 48 atoms whose images lie 10.7 Å apart. There, at one mean-value k-point, away from Γ, VASP relaxed 15 defect structures with PBEsol, and then, with r²SCAN+rVV10, the best at each charge that the defect held. A relaxation stops, often at its first step in the second functional, once it is predicted to gain under 4 meV more in the first or 8 meV in the second, and that gain is counted. One that runs out of steps may have up to 50 meV left. The size correction (after Kumagai and Oba) uses a static permittivity of 12 to 22 by axis.", "Only the nearest neighbours are listed, so longer bonds may be left out.", "The remaining notes are on the crystal's structure and ground state.", "The gap in r²SCAN+rVV10 is typically 20 to 30% too narrow, by our tests.", "With spin–orbit coupling a gap in r²SCAN+rVV10 is usually too narrow, so it needn't be nearer the real one than the gap without."], "caution": "Some of these results are doubtful; see the notes after them.", "structure": {"cell": {"a": 6.549, "b": 6.681, "c": 8.328, "alpha": 68.2, "beta": 90.86, "gamma": 68.52}, "sites": [["Tl", "2i", 0.0592, 0.1115, 0.1713], ["Tl", "2i", 0.3112, 0.2574, 0.6098], ["Si", "2i", 0.4538, 0.4318, 0.1789], ["S", "2i", 0.1277, 0.5076, 0.2269], ["S", "2i", 0.2996, 0.7474, 0.5977], ["S", "2i", 0.479, 0.7511, 0.9962]], "relaxed_in": "r²SCAN+rVV10", "starting_structure": "a calculated one from the Materials Project"}, "values": {"stable_charges": null, "transition_levels": null, "formation_energy_with_fermi_level_at_valence_band_top_eV": null, "formation_energy_with_fermi_level_in_mid_gap_eV": null}, "ground_state": {"method": "r²SCAN+rVV10", "program": "our DFT code", "energy_above_hull_meV_per_atom": 0, "magnetic_order": "none"}, "notes_on_the_results": {"notes": ["The band edges are HSE06's, by our DFT code, 2.6 eV apart. Aligned by the mean electrostatic potential, HSE06's valence-band top lies 0.21 eV below r²SCAN+rVV10's, and its conduction-band bottom 0.18 eV above r²SCAN+rVV10's, whose gap is 2.25 eV with the supercell's settings. These values leave out spin–orbit coupling, which narrows the ground state's gap by 0.13 eV. Unless it is said below, a deep level stays put while those edges move, so its depth changes by that edge's shift.", "The defect's levels aren't settled, since at a charge of +3 the whole cell rearranged. Started from the same rearrangement, the perfect supercell gains nothing that matters in PBEsol, so the rearrangement is the defect's own, and reaches too far for this cell.", "The study goes on without counting those runs of the defect, so none of the numbers below is settled. That leaves no calculated state at a charge of +3, though one there may be stable. It may lie far lower, so any formation energy below may be far too high, and any charge beyond those that were calculated is a guess. As the Fermi level rises through the gap, the defect's charge goes from 0 to −1. (0/−1) lies 0.41 eV above the valence-band top and 2.23 eV below the conduction-band bottom: its hole traps itself on and around one Tl (one with 3 S neighbours). That comes from the closed shell's own orbital, counted from the band edge, which avoids the self-interaction that spreads such a carrier. This level moves with that edge, so HSE06's shift is no part of its depth. In our tests a carrier that spreads this far over its neighbours came out 0.2 to 0.3 eV too deep in a cell of the usual size.", "At a charge of −1, it has 4 S at 2.20 to 2.30 Å, where Si had 4 S at 2.08 to 2.18 Å. At a charge of 0 the defect has the trapped hole. 33% of its orbital is on one Tl, with 39% in all on three S nearby. The Tl's 3 bonds to S, of 2.93 to 3.17 Å, shorten by between 0.19 and 0.31 Å. The Tl moves 0.36 Å relative to those neighbours.", "Formation energy, not settled: −0.11 eV with the Fermi level in mid-gap (0.80 eV at the valence-band top and −1.43 eV at the conduction-band bottom), under the conditions of growth that favour the defect most, with chemical potentials, counted from the elements at 0 K, of −3.44 eV for Al and −2.66 eV for Si, in equilibrium with elemental S, solid Tl₄SiS₄ from the Materials Project and solid TlAlS₂ from the Materials Project. Where the energy is below zero, the defect would form until it had moved the Fermi level.", "At a charge of 0 the defect can capture an electron from the conduction-band bottom, which frees 2.23 eV. Its luminescence isn't settled, since its levels aren't, so these numbers are only for information. The atoms then move, by 6.5 amu^½ Å in mass-weighted distance, and give 0.51 eV to phonons, so the emission peaks at 1.72 eV. Of that relaxation, 0.17 eV is the correction for the cell's size, mostly for the ions' polarisation beyond it. The motion and its forces are only those within the cell. By the forces that set off that motion, the phonons' mean energy is 24 meV, and so the Huang–Rhys factor is 21. That makes the band 0.26 eV wide at half its height in the cold, and 0.40 eV at 300 K. The two states' parabolas cross 1.4 eV up, which is the classical barrier to capture without light. Any error in HSE06's gap passes into these energies.", "At a charge of +3 at least one starting structure didn't settle, or rearranged the whole cell, and is left out.", "These further numbers aren't settled. A state at a charge of +3 isn't counted, since the whole cell rearranged. If it is counted, then by r²SCAN+rVV10's own states, at +3, +2, +1, 0 and −1, without the trapped one, (+3/−1) lies 0.23 eV above the valence-band top.", "The remaining notes are on the crystal's structure and ground state.", "Learned potentials relaxed some other structures of this formula and put them higher, and DFT didn't calculate them, so one may still be lower."]}, "run_times": {"this_property": ["Our DFT code, r²SCAN single point (12 atoms, 36 k-points): 9 s on 4 vCPUs (AMD EPYC).", "Our DFT code, r²SCAN single point (12 atoms, 120 k-points): 8 s on 16 vCPUs (AMD EPYC).", "Our DFT code, r²SCAN single point with band energies, 2 runs (12 atoms, 36 k-points): 6 s (bands at 53 k-points) and 10 s (bands at 102 k-points) on 16 vCPUs (AMD EPYC).", "Our DFT code, r²SCAN single point with band energies, 2 runs (12 atoms, 36 k-points): 12 s (bands at 15 k-points) and 16 s (bands at 30 k-points) on 4 vCPUs (AMD EPYC).", "Our DFT code, HSE06 single point with band energies (12 atoms, 36 k-points, bands at 4 k-points): 2.4 min on 16 vCPUs (AMD EPYC).", "Our DFT code, r²SCAN single point with band energies (12 atoms, 60 k-points, bands at 4 k-points): 11 s on 4 vCPUs (AMD EPYC).", "Our DFT code, r²SCAN DFPT Γ-point phonons, permittivity and Born charges with their ground state (12 atoms, 48 k-points, further k-points of its own for the field's response): 44 s on 16 vCPUs (AMD EPYC).", "Our DFT code, r²SCAN DFPT Γ-point phonons with their ground state (12 atoms, 210 k-points): 83 s on 16 vCPUs (AMD EPYC).", "pydefect, finite-size charge corrections, 24 runs: 2 to 4 s each on 4 vCPUs (AMD EPYC), summing to 72 s.", "Its runs, timed or not, include those on the perfect crystal, and any on an element, but not those behind its hull of competing phases."]}}